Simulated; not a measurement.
{"material": "amorphous SiO₂/largely crystalline HfO₂ with an oxide layer of 50% B and 50% V", "family": "dipole layers between amorphous silica and largely crystalline hafnia", "design": {"dopant": "B", "codopant": "V", "share": 50}, "added_cations_1e14_per_cm2": {"B": 3.63, "V": 3.63}, "method": "Learned potentials made this structure. NEP89 quenched the two films, and PET-MAD relaxed them, and then, with every mass set to 25 u, melted the middle of the stack at 5000 K, held it at 3200 K for 4.5 ps, cooled it to 1400 K in 9 ps and then to 100 K, and relaxed it. r²SCAN at 500 eV (PAW, Γ point, dipole correction) then relaxed it for up to 12 steps, towards 0.12 eV/Å. Atoms tagged 0 stayed where the potentials put them, and those tagged 2 moved as one body. The undoped stacks' and crystalline oxides' values were calculated beforehand in the DFT code, with the same PAW files. A threshold shift is the vacuum step of a blank, which is the same stack with a layer of HfO₂, less this stack's.", "check_against_measurements": "This method missed its check: for six elements, differences between mean shifts were 0.32 V off, where 0.25 was allowed and predicting no change gives 0.44. That supports a large change's direction, and not its size. The other quantities are unchecked. No measured shift was compared for B. No measured shift was compared for V.", "limits": "There is no silicon channel, gate metal or fixed charge, and the layer was put at the interface by hand. The potentials have no explicit long-range electrostatics. PET-MAD's energies favour large dipoles more than r²SCAN's do, so it probably exaggerates differences between layers. The slab's free faces can set its gap. The melt's height is fixed by an assumed volume for each oxide, which the added thickness mostly repeats.", "note": "This is one small glass. Its step scatters from glass to glass by 0.6 to 1.2 V, depending on the layer, so only the mean of many is a prediction. A state's shares are as the DFT code divides it among the atoms, and another division would give other shares.", "zero_of_the_shifts": "The blank only adds HfO₂ to HfO₂, which should shift nothing, yet its vacuum step lies 0.26 ± 0.05 V from that of the stack with no layer, for an unknown cause. So the zero of these shifts is unsure by about that much, and those from the blank were mostly more negative than the measured ones. This layer's mean shift is negative from the blank and positive from the stack with no layer, so the calculation doesn't show which way it moves a threshold.", "threshold_shift_of_all_cells_V": {"mean": -0.164, "standard_error": 0.074, "cells": 119, "mean_from_the_stack_with_no_layer": 0.111}, "r2SCAN": {"vacuum_step_hafnia_less_silica_eV": -1.447, "slab_gap_eV": 2.577, "highest_filled_state_shares": {"O": 0.94, "Si": 0.0, "Hf": 0.04, "B": 0.01, "V": 0.01}, "lowest_empty_state_shares": {"O": 0.27, "Si": 0.0, "Hf": 0.02, "B": 0.01, "V": 0.7}, "threshold_shift_V": -0.072, "largest_force_left_eV_per_angstrom": 0.118, "dopants": {"B": {"effective_coordination_number": 2.91, "oxygen_bond_angstrom": 1.373, "share_of_its_oxygens_on_Si": 0.0, "share_of_its_oxygens_on_Hf": 0.73}, "V": {"effective_coordination_number": 3.79, "oxygen_bond_angstrom": 1.711, "share_of_its_oxygens_on_Si": 0.07, "share_of_its_oxygens_on_Hf": 0.6}}, "Si_O_Si_bridges": 47, "oxygens_on_one_Si": 2, "O_O_bonds": 0}, "structure_from_the_learned_potentials": {"cell_angstrom": [10.5, 10.5, 30.0], "elements": "O Si O Si O O O Si O O Si Si O O Si Si O Si O Si O O O O O O Si O O Si Si O Si O O O O O O O O O Si O Si Si Si Si O O O O O O O O Si Si O O O O Si Si O O Si O O O O Si O O Hf O Hf O O O O O O O Hf Hf O Hf O O O O O O O O O O O Hf O Hf O O O Hf Hf O Hf O Hf O O O O Hf O O O O O Hf Hf Hf O Hf O Hf O O O O O Hf Hf O Hf Hf Hf O Hf O Hf O O O O O B B V O O O O V V O B O O O V O O O B O", "tags": "100110101110011100010110001110011100100000011001011110001000101100111110121121111111111222122111222222212111222122212121222111112221211222211122111111111111111111111111", "positions_angstrom": [[5.878, 1.118, 12.398], [8.084, 5.656, 6.867], [2.458, 1.23, 8.063], [0.89, 1.681, 12.182], [4.075, 6.122, 10.186], [4.621, 7.228, 5.772], [2.607, 3.172, 10.058], [8.967, 0.831, 7.451], [3.985, 7.292, 12.531], [5.665, 8.147, 10.718], [3.118, 3.493, 11.565], [7.81, 8.662, 7.068], [7.625, 8.585, 8.701], [8.253, 6.634, 10.744], [3.131, 6.408, 11.481], [6.563, 9.131, 9.804], [8.011, 5.58, 8.495], [2.859, 3.557, 6.034], [8.404, 7.239, 6.54], [8.086, 6.524, 12.346], [5.014, 1.647, 7.509], [8.662, 7.969, 12.799], [10.078, 2.676, 12.295], [6.356, 9.006, 6.436], [0.539, 3.223, 8.231], [4.599, 8.04, 8.235], [6.038, 2.473, 11.531], [9.386, 4.32, 10.401], [6.503, 6.566, 12.711], [5.016, 5.669, 6.186], [3.93, 6.607, 8.661], [7.519, 9.783, 10.93], [1.235, 7.393, 9.483], [2.703, 4.977, 12.061], [9.648, 1.973, 6.502], [4.716, 5.544, 7.764], [1.002, 1.004, 10.677], [10.43, 6.488, 9.219], [6.643, 5.344, 6.102], [5.637, 10.237, 9.025], [2.336, 6.854, 8.419], [2.965, 3.714, 7.645], [6.07, 1.26, 8.656], [7.462, 3.158, 11.867], [5.506, 7.793, 12.303], [10.417, 3.417, 6.712], [4.815, 8.59, 6.706], [8.64, 9.421, 12.059], [9.85, 0.458, 8.745], [9.994, 9.628, 11.25], [8.183, 10.466, 13.218], [2.264, 2.487, 12.481], [1.798, 7.186, 10.997], [3.967, 4.629, 5.439], [7.546, 1.38, 8.009], [0.984, 8.976, 9.311], [6.554, 0.052, 13.404], [3.644, 0.997, 6.921], [3.87, 9.921, 6.491], [9.304, 4.615, 6.482], [4.713, 3.362, 11.802], [1.226, 3.705, 5.73], [9.068, 5.743, 9.687], [8.959, 3.782, 11.879], [8.76, 9.914, 6.663], [3.258, 1.998, 5.674], [0.209, 10.271, 9.938], [5.848, 9.096, 13.209], [6.002, 2.195, 9.944], [8.833, 5.149, 12.82], [0.546, 4.898, 17.507], [2.073, 2.758, 8.597], [1.476, 2.285, 20.835], [3.221, 9.087, 22.74], [1.516, 10.138, 14.947], [10.132, 7.505, 18.748], [1.468, 7.973, 23.025], [1.496, 7.47, 20.762], [8.466, 7.78, 21.011], [1.042, 8.838, 16.737], [6.641, 3.246, 19.376], [0.007, 8.786, 14.487], [2.654, 0.775, 16.338], [1.336, 10.172, 20.548], [3.379, 6.427, 20.342], [9.989, 6.503, 20.432], [4.9, 0.297, 20.062], [10.219, 0.06, 24.128], [8.468, 4.157, 24.554], [4.967, 4.157, 24.561], [8.163, 5.475, 20.138], [8.47, 1.351, 24.503], [1.471, 9.411, 24.552], [4.643, 9.407, 16.597], [10.143, 10.162, 18.728], [2.823, 4.686, 19.765], [10.218, 9.087, 22.738], [8.467, 9.409, 24.554], [4.968, 6.6, 24.504], [3.22, 5.307, 24.13], [10.216, 1.31, 22.543], [3.221, 0.056, 24.13], [1.466, 6.601, 24.497], [8.537, 2.462, 20.903], [1.465, 1.353, 24.5], [10.127, 0.973, 20.363], [1.562, 3.419, 18.98], [0.035, 4.624, 19.96], [6.719, 0.058, 24.13], [3.221, 3.837, 22.739], [8.467, 2.722, 23.028], [10.189, 2.329, 18.862], [6.715, 3.838, 22.74], [3.22, 1.31, 22.548], [4.969, 9.408, 24.557], [2.988, 0.774, 20.577], [6.713, 6.561, 22.548], [9.785, 6.431, 15.672], [6.716, 9.089, 22.738], [6.638, 0.474, 18.282], [10.218, 6.559, 22.544], [8.467, 7.973, 23.028], [6.717, 5.306, 24.132], [8.149, 9.622, 18.393], [5.043, 2.786, 20.924], [1.144, 8.799, 18.96], [1.883, 2.944, 17.033], [4.489, 0.594, 17.838], [1.471, 4.159, 24.554], [3.22, 6.56, 22.546], [4.972, 1.351, 24.506], [8.238, 0.04, 20.302], [8.47, 6.598, 24.498], [6.638, 1.297, 20.313], [8.752, 3.772, 19.326], [10.22, 3.835, 22.739], [4.969, 7.97, 23.029], [1.47, 2.721, 23.026], [10.22, 5.307, 24.127], [9.952, 3.354, 15.513], [6.688, 6.903, 20.32], [3.76, 7.412, 16.008], [4.968, 2.72, 23.03], [6.717, 1.312, 22.546], [5.316, 2.129, 16.82], [0.915, 0.578, 13.352], [5.403, 5.14, 20.352], [7.142, 8.065, 18.792], [5.654, 3.819, 20.208], [1.712, 1.755, 16.53], [10.1, 8.15, 15.968], [3.18, 9.448, 18.622], [0.422, 1.266, 16.064], [3.247, 9.274, 14.582], [4.875, 6.946, 18.596], [9.808, 4.846, 16.464], [3.811, 7.856, 17.741], [6.878, 3.144, 14.891], [9.758, 2.076, 15.994], [2.424, 7.103, 18.437], [4.916, 7.718, 20.973], [8.45, 4.504, 17.415], [6.771, 1.924, 15.879], [6.333, 0.494, 14.94], [3.093, 1.755, 18.877], [8.745, 8.976, 16.496], [3.94, 8.732, 15.592], [8.558, 1.603, 16.401]]}, "structure_after_r2SCAN": {"cell_angstrom": [10.5, 10.5, 30.0], "elements": "O Si O Si O O O Si O O Si Si O O Si Si O Si O Si O O O O O O Si O O Si Si O Si O O O O O O O O O Si O Si Si Si Si O O O O O O O O Si Si O O O O Si Si O O Si O O O O Si O O Hf O Hf O O O O O O O Hf Hf O Hf O O O O O O O O O O O Hf O Hf O O O Hf Hf O Hf O Hf O O O O Hf O O O O O Hf Hf Hf O Hf O Hf O O O O O Hf Hf O Hf Hf Hf O Hf O Hf O O O O O B B V O O O O V V O B O O O V O O O B O", "tags": "100110101110011100010110001110011100100000011001011110001000101100111110121121111111111222122111222222212111222122212121222111112221211222211122111111111111111111111111", "positions_angstrom": [[5.801, 1.137, 12.4], [8.084, 5.656, 6.867], [2.458, 1.23, 8.063], [0.797, 1.691, 12.242], [4.054, 6.103, 10.184], [4.621, 7.228, 5.772], [2.557, 3.145, 10.074], [8.967, 0.831, 7.451], [3.952, 7.27, 12.524], [5.644, 8.13, 10.695], [3.053, 3.466, 11.586], [7.81, 8.662, 7.068], [7.625, 8.585, 8.701], [8.266, 6.684, 10.751], [3.101, 6.383, 11.476], [6.549, 9.124, 9.798], [8.011, 5.58, 8.495], [2.859, 3.557, 6.034], [8.404, 7.239, 6.54], [8.069, 6.564, 12.351], [5.014, 1.647, 7.509], [8.645, 8.0, 12.838], [10.009, 2.714, 12.315], [6.356, 9.006, 6.436], [0.539, 3.223, 8.231], [4.599, 8.04, 8.235], [5.988, 2.482, 11.532], [9.326, 4.338, 10.414], [6.485, 6.594, 12.695], [5.016, 5.669, 6.186], [3.93, 6.607, 8.661], [7.47, 9.793, 10.938], [1.233, 7.392, 9.48], [2.65, 4.959, 12.058], [9.648, 1.973, 6.502], [4.716, 5.544, 7.764], [0.937, 0.977, 10.756], [10.43, 6.488, 9.219], [6.643, 5.344, 6.102], [5.637, 10.237, 9.025], [2.336, 6.854, 8.419], [2.965, 3.714, 7.645], [6.07, 1.26, 8.656], [7.395, 3.189, 11.908], [5.461, 7.793, 12.282], [10.417, 3.417, 6.712], [4.815, 8.59, 6.706], [8.573, 9.448, 12.085], [9.85, 0.458, 8.745], [9.925, 9.609, 11.251], [8.06, 10.49, 13.231], [2.19, 2.471, 12.511], [1.782, 7.178, 10.993], [3.967, 4.629, 5.439], [7.546, 1.38, 8.009], [0.984, 8.976, 9.311], [6.43, 0.059, 13.417], [3.644, 0.997, 6.921], [3.87, 9.921, 6.491], [9.304, 4.615, 6.482], [4.649, 3.353, 11.785], [1.226, 3.705, 5.73], [9.057, 5.768, 9.694], [8.893, 3.814, 11.893], [8.76, 9.914, 6.663], [3.258, 1.998, 5.674], [0.177, 10.256, 9.958], [5.741, 9.108, 13.178], [6.005, 2.195, 9.946], [8.792, 5.181, 12.829], [0.005, 5.196, 17.956], [2.073, 2.758, 8.597], [0.794, 2.528, 21.304], [2.503, 9.252, 23.264], [0.943, 10.388, 15.24], [9.317, 7.885, 19.374], [0.751, 8.138, 23.549], [0.763, 7.671, 21.291], [7.712, 7.966, 21.508], [0.369, 9.078, 17.275], [5.919, 3.326, 19.874], [-0.724, 9.228, 15.004], [2.009, 0.993, 16.676], [0.753, 10.424, 21.058], [2.626, 6.625, 20.848], [9.268, 6.702, 20.968], [4.237, 0.388, 20.671], [9.502, 0.225, 24.652], [7.75, 4.322, 25.078], [4.249, 4.322, 25.085], [7.48, 5.591, 20.776], [7.753, 1.516, 25.027], [0.754, 9.576, 25.076], [3.954, 9.481, 17.056], [9.515, 10.427, 19.274], [2.114, 4.877, 20.274], [9.501, 9.252, 23.263], [7.75, 9.574, 25.078], [4.251, 6.765, 25.028], [2.503, 5.472, 24.654], [9.498, 1.475, 23.067], [2.503, 0.221, 24.655], [0.748, 6.766, 25.021], [7.844, 2.635, 21.416], [0.747, 1.518, 25.024], [9.482, 1.207, 20.883], [0.839, 3.654, 19.446], [-0.679, 4.866, 20.367], [6.002, 0.223, 24.654], [2.504, 4.002, 23.263], [7.75, 2.886, 23.552], [9.472, 2.558, 19.365], [5.997, 4.003, 23.264], [2.503, 1.475, 23.072], [4.252, 9.573, 25.081], [2.391, 1.071, 21.053], [5.996, 6.726, 23.072], [9.152, 6.787, 16.211], [5.999, 9.254, 23.262], [6.032, 0.45, 18.95], [9.501, 6.724, 23.068], [7.75, 8.137, 23.552], [6.0, 5.471, 24.656], [7.575, 9.534, 19.167], [4.3, 2.892, 21.435], [0.485, 9.061, 19.507], [1.161, 3.094, 17.538], [3.934, 0.653, 18.326], [0.754, 4.324, 25.078], [2.502, 6.725, 23.07], [4.255, 1.516, 25.03], [7.639, 0.174, 20.947], [7.753, 6.763, 25.022], [6.0, 1.371, 20.857], [8.015, 3.954, 19.817], [9.502, 4.0, 23.263], [4.251, 8.135, 23.553], [0.753, 2.886, 23.55], [9.502, 5.472, 24.651], [9.363, 3.734, 15.93], [5.944, 6.967, 20.854], [3.036, 7.498, 16.5], [4.25, 2.885, 23.555], [6.0, 1.477, 23.07], [4.865, 1.887, 17.04], [0.706, 0.659, 13.479], [4.704, 5.226, 20.835], [6.416, 8.007, 19.269], [4.925, 3.903, 20.695], [1.076, 1.97, 16.879], [9.424, 8.524, 16.488], [2.533, 9.584, 19.072], [-0.175, 1.58, 16.223], [2.588, 9.336, 15.022], [4.07, 7.072, 19.108], [9.23, 5.18, 16.953], [3.031, 7.967, 18.216], [6.091, 3.163, 15.01], [9.173, 2.411, 16.232], [1.624, 7.287, 18.964], [4.197, 7.844, 21.493], [7.905, 4.81, 17.944], [6.225, 1.913, 15.956], [6.108, 0.466, 14.95], [2.56, 1.902, 19.281], [8.081, 9.266, 17.155], [3.25, 8.809, 16.058], [7.967, 1.889, 16.544]]}, "run_times": ["melt and quench of 2 cells with the learned potential PET-MAD, 64 runs (168 atoms): 3,073 to 8,856 s each on 4 vCPUs (AMD EPYC, Intel Xeon).", "r²SCAN relaxation, 128 runs (168 atoms): 133 to 904 s each on 16 vCPUs (AMD EPYC, Intel Xeon).", "HSE06 single point, 4 runs (168 atoms): 426 to 1,150 s each on 16 vCPUs (AMD EPYC, Intel Xeon)."]}